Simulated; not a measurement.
{"step": "Ta(NH3)I4* → TaI4* + NH3*", "face": "ε-TaN(10-11)", "about": "Part of a network of reactions for the thermal atomic layer deposition of TaN on itself. The slab was cut from the crystal at rev-vdW-DF2's lattice (a = 5.210, c = 2.913 Å), and is 9.2 Å thick, with its lowest 58% of atoms held and N outermost. In rev-vdW-DF2 it had the lowest surface energy of 12 endings with the film's own formula, of 4 low-index faces that aren't polar, each in its smallest cell. In rev-vdW-DF2's tests of this slab with Cl, CO and an adatom, a finer k-mesh than the energies' moved an energy of adsorption by up to 0.02 eV (0.7%), a wider cell (where the site was the same) by 0.006 eV (0.3%), and more held layers by 0.03 eV (1.1%), where the percentages are of those energies' mean size. Vibrations are taken on a rigid slab, so by the reduced mass the stretch of a bond to one of its N, other than H's, can be a quarter or more too low. The film is taken to be this form of the crystal, though it may grow in another, or be amorphous.", "method": "Plane-wave PAW DFT in our DFT code. rev-vdW-DF2 made the structures and vibrations, from starts that learned potentials proposed, and r²SCAN+rVV10, optB88-vdW and RPBE are single points on those structures. optB88-vdW is close kin to rev-vdW-DF2, so their agreement shows little, and RPBE has no dispersion, so it binds large fragments too weakly. A star marks what is adsorbed. Each fragment is alone in its cell on a clean face, where a film that grows is crowded and rough. Energies are electronic, with no zero-point energy unless they say so. The slab is Ta48N48, with its lowest 56 atoms held, in a cell of 1.12 nm² by 27.5 Å, with a dipole correction. Its k-mesh is 2×2 shifted for structures and 3×3 shifted for energies, which are extrapolated from a Gaussian smearing of 0.2 eV. Each energy had a search for lower electronic states. rev-vdW-DF2's also tested for a magnet, and the other methods have spin only where it found one. Wavenumbers are with the slab held still, so by the reduced mass the stretch of a bond to one of its atoms is too low, by up to about half where that atom is much the lighter. Reactants and products are each at their lowest found, and apart, from runs that aren't among those timed here. Atoms count as bonded within 1.22 times the sum of their covalent radii plus 0.1 Å, and hollows of different stacking aren't told apart.", "search": "The learned potential PET-MAD began 18 scans and 40 guesses with the bonds half made, and refined the lowest, which it also tried at 24 other places. Another learned potential climbed from 32 copies of the lowest tops. DFT tried 3 of the lowest paths, and a lower one may exist. Moves between sites and conformers are taken to be faster than the step. One calculator jumped between all these structures, which is the likely cause of any warning on its trajectory's energy.", "known_errors": ["Against 15 barriers of small molecules on Ru, Rh, Ir and NiAl, derived from measurements (three are those of functionals that match molecular beams, one of them RPBE), the mean absolute error was 0.41 eV (46% of the mean size) in rev-vdW-DF2, 0.50 (55%) in r²SCAN+rVV10, 0.35 (39%) in optB88-vdW and 0.16 (18%) in RPBE. On average rev-vdW-DF2 put the 7 from the gas 0.56 eV (77%) too low, the 5 splittings on the surface 0.29 eV (31%) too low and the 3 recombinations 0.28 eV (22%) too high. In rev-vdW-DF2, 29 differences between them of over 0.2 eV (0.87 on average) were 58% off, and 86% had the right sign. So rev-vdW-DF2 missed our pass mark (0.2 eV and 25%, with differences under 50% off and 85% right in sign). RPBE met it. Trends between faces are barely tested. No measured case had a halogen, a precursor or a large ligand, or was on Mo or a silicide.", "In all 26 whole reactions that were checked against tabulated enthalpies (of metal halides, carbonyls and RuO₄), all four methods put the way from the gaseous precursor to the film too far uphill, by a mean 1.6 to 1.9 eV a molecule (47% to 57% of the mean size). Their spread doesn't show this error, and how it's shared among the steps is unknown.", "A random 162 steps were searched again on PET-MAD alone, about three times as hard and from another seed. In rev-vdW-DF2 its top was over 0.1 eV lower (about 14% of a typical barrier) in 24, and that much higher in 11. Only 10 of the lower ones were converged saddles that lead to the products, and those were at most 0.5 eV lower.", "As a test of the program alone, VASP made r²SCAN+rVV10 single points on the same structures for 1099 steps of smaller fragments without spin. Its barriers differed from our DFT code's by a mean 0.004 eV (0.6% of their mean size), and by at most 0.03."], "outcome": "The top is a saddle that was converged on DFT's forces, with a negative curvature along its mode. DFT relaxations from its two sides gave the structures before and after it. Those could stop at 0.05 eV/Å, so either may be a shelf and no true minimum.", "top_above_the_reactants_eV": {"rev-vdW-DF2": 0.55, "r²SCAN+rVV10": 0.56, "optB88-vdW": 0.52, "RPBE": 0.41, "range": "0.15 eV, 29% of their mean size (0.04 eV without RPBE)"}, "reaction_energy_eV": {"rev-vdW-DF2": -0.55, "r²SCAN+rVV10": -0.57, "optB88-vdW": -0.54, "RPBE": -0.54, "range": "0.03 eV, 5% of their mean size (0.03 eV without RPBE)", "signs": "agree"}, "rates": {"about": "By transition-state theory, at kT/h over the highest in free energy of the top and the two sides, with no tunnelling, diffusion or count of equivalent paths. Where two fragments meet, a constant is per site, and is to be multiplied by both coverages. The adsorbate's atoms vibrate harmonically on a rigid slab, with imaginary modes and those under 50 cm⁻¹ raised to that, which understates the entropy of what is loosely bound.", "°C": [200, 300, 400], "forward": {"rev-vdW-DF2_zero_point_change_to_the_top_eV": -0.07, "rev-vdW-DF2_prefactor_over_the_top_at_300_°C_per_s": "3.7e+13", "log10_rate_constant_per_s": {"rev-vdW-DF2": [8.4, 9.4, 10.1], "r²SCAN+rVV10": [8.3, 9.3, 10.0], "optB88-vdW": [8.8, 9.7, 10.3], "RPBE": [9.9, 10.6, 11.1], "range": [1.6, 1.3, 1.1], "range_without_RPBE": [0.5, 0.4, 0.3]}}, "backward": {"rev-vdW-DF2_zero_point_change_to_the_top_eV": -0.05, "rev-vdW-DF2_prefactor_over_the_top_at_300_°C_per_s": "4.7e+12", "log10_rate_constant_per_s": {"rev-vdW-DF2": [1.5, 3.5, 4.9], "r²SCAN+rVV10": [1.1, 3.2, 4.6], "optB88-vdW": [1.9, 3.8, 5.2], "RPBE": [3.0, 4.8, 6.0], "range": [1.9, 1.6, 1.4], "range_without_RPBE": [0.8, 0.6, 0.6]}}}, "in_rev-vdW-DF2": {"apart": {"Ta(NH3)I4*": "Ta to 1 N and 2 Ta; I to 1 Ta (×2); I to 2 Ta", "TaI4*": "Ta to 1 N and 3 Ta; I to 2 Ta (×2); I to 1 Ta", "NH3*": "N to 1 Ta"}, "along_the_path": {"before": {"eV_against_the_top_on_the_structures_mesh": -0.55, "parting_Ta1–N6_Å": 2.33, "bonded": "Ta to 1 N and 2 Ta; I to 1 Ta (×2); I to 2 Ta"}, "top": {"eV_against_the_top_on_the_structures_mesh": 0.0, "parting_Ta1–N6_Å": 3.25, "bonded": "Ta to 1 N and 2 Ta; I to 1 Ta (×2); I to 2 Ta"}, "after": {"eV_against_the_top_on_the_structures_mesh": -0.59, "parting_Ta1–N6_Å": 3.8, "bonded": "Ta to 1 N and 2 Ta; I to 1 Ta (×2); I to 2 Ta; N to 1 Ta"}}, "at_the_top": {"bonds_to_the_slab_Å": {"Ta1–N(s)": [2.0], "Ta1–Ta(s)": [2.99, 3.09], "I2–Ta(s)": [2.82], "I4–Ta(s)": [2.88], "I5–Ta(s)": [2.84, 3.32]}, "own_bonds_Å": {"Ta1–I2": 2.8, "Ta1–I3": 2.82, "Ta1–I4": 3.0, "Ta1–I5": 2.85, "N6–H7": 1.03, "N6–H8": 1.02, "N6–H9": 1.02}, "bader_charge_e": -0.37, "bader_charges_e": {"Ta1": 1.45, "I2": -0.43, "I3": -0.51, "I4": -0.45, "I5": -0.45, "N6": -1.05, "H7": 0.36, "H8": 0.35, "H9": 0.36}, "work_function_eV": {"clean": 4.28, "with_it": 4.59}, "d_band_centre_of_the_bonded_atoms_when_clean_eV": 0.88, "largest_move_of_a_slab_atom_Å": 0.15, "wavenumbers_cm-1": "147i 26 32 37 41 53 70 79 83 108 112 116 121 126 132 148 154 167 187 289 351 1049 1587 1600 3319 3435 3452", "structure_Å": "Ta1 0.00 0.00 1.63; I2 -1.77 -2.09 2.20; I3 0.20 0.26 4.43; I4 2.89 0.69 2.04; I5 -2.00 2.02 1.90; N6 1.77 -2.62 2.37; H7 1.40 -2.40 3.30; H8 2.79 -2.64 2.46; H9 1.45 -3.57 2.13; Ta(s) 0.25 0.65 -1.28; Ta(s) -1.05 -1.96 -0.52; N(s) 0.72 -0.96 0.03; Ta(s) 4.29 0.67 -0.48; Ta(s) -3.26 0.61 -0.84; Ta(s) -1.01 3.20 -0.49"}}, "run_times": ["a search for a fragment's poses with the learned potential PET-MAD (105 atoms): 787 s on 16 vCPUs (AMD EPYC).", "a search for a step's saddles with the learned potential PET-MAD (105 atoms): 3,071 s on 16 vCPUs (Intel Xeon).", "rev-vdW-DF2 search for a saddle and its ends in our DFT code, with the learned potential PET-MAD choosing the steps, 2 runs (105 atoms): 660 to 1,850 s each on 16 vCPUs (AMD EPYC, Intel Xeon).", "rev-vdW-DF2 relaxation of a slab in our DFT code (96 atoms): 72 s on 16 vCPUs (AMD EPYC).", "rev-vdW-DF2 single point on a slab in our DFT code, with a search for lower electronic states, 3 runs (96 to 105 atoms): 88 to 835 s each on 16 vCPUs (AMD EPYC, Intel Xeon).", "r²SCAN+rVV10 single point on a slab in our DFT code, with a search for lower electronic states, 2 runs (96 to 105 atoms): 280 to 409 s each on 16 vCPUs (AMD EPYC, Intel Xeon).", "optB88-vdW single point on a slab in our DFT code, with a search for lower electronic states, 2 runs (96 to 105 atoms): 127 to 144 s each on 16 vCPUs (AMD EPYC, Intel Xeon).", "RPBE single point on a slab in our DFT code, with a search for lower electronic states, 2 runs (96 to 105 atoms): 103 to 104 s each on 16 vCPUs (Intel Xeon).", "searches for saddles and their ends with a learned potential, and not DFT (105 atoms): 41 s on one shared H100.", "rev-vdW-DF2 force constants of an adsorbate by finite differences in our DFT code, 2 runs (105 atoms): 577 to 872 s each on 16 vCPUs (AMD EPYC)."]}